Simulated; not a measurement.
{"formula": "CsNa2CrO4", "space_group": "I-42m", "property": "magnetic ground state among collinear orders", "method": {"name": "r²SCAN+U (U = 1 eV on Cr)", "program": "dft", "known_error": "On oxides and halides with a U in our tests, it told rightly whether a magnet has a net moment or is an antiferromagnet in 158 of 184, missed measured ordered moments by 0.3 μB on average, and gave an order to 10 of 11 that really have none. Its competing phases and elements may have used any of our builds. Put on one zero, their energies agreed within 0.13 meV per atom in nine of ten, but about one magnetic run in fifty ended in another state."}, "notes": ["The moments are spins alone, and a site's is that within a sphere whose radius is about 0.4 of its atom's shortest bond."], "caution": "Some of these results are doubtful; see the notes after them.", "structure": {"cell": {"a": 5.855, "c": 7.715}, "sites": [["Cs", "2a", 0, 0, 0], ["Na", "4d", 0, 0.5, 0.25], ["Cr", "2b", 0, 0, 0.5], ["O", "8i", 0.165, 0.165, 0.3674]], "relaxed_in": "r²SCAN+U (U = 1 eV on Cr)", "starting_structure": "a calculated one from the Alexandria database"}, "values": {"magnetic_order": "antiferromagnetic", "kind_of_order_is_decided_in_this_method": true, "net_moment_μB_per_formula_unit": 0.0, "site_moments_μB": {"Cr": [0.8, -0.8]}, "list_of_orders": [{"order": "the ground state's order (spins opposed in all of the Cr–Cr pairs at 5.66 Å and none at 5.86 Å)", "energy_meV_per_magnetic_atom": -1.7}, {"order": "spins opposed in half of the Cr–Cr pairs at 5.66 Å and all at 5.86 Å", "energy_meV_per_magnetic_atom": -1.6}, {"order": "spins opposed in half of the Cr–Cr pairs at 5.66 Å and half at 5.86 Å", "energy_meV_per_magnetic_atom": -1.3}, {"order": "parallel spins", "energy_meV_per_magnetic_atom": 0}]}, "ground_state": {"method": "r²SCAN+U", "program": "dft", "energy_above_hull_meV_per_atom": 27}, "notes_on_the_results": {"notes": ["By their coarse meshes of k-points, the list's energies can be several meV off.", "Spins are opposed in all of the Cr–Cr pairs at 5.66 Å and in none at 5.86 Å. The spins form alternating (001) layers, 3.9 Å apart.", "This is the lowest state found from five collinear starts. The list's distances and energies, per Cr, are from rougher runs with fewer k-points, on the structure relaxed from parallel spins. With the full k-points, and relaxed only where that promised a gain, this state lies 1.7 meV per Cr below parallel spins. Relaxing this order promised next to no gain, so its structure is the one to which the parallel start relaxed. The list leaves out the state without moments, which lies at +658.", "The electrons with a U may settle in several states, and this is the lowest that a search found in this cell.", "In our tests on oxides of tetravalent or pentavalent Cr, so narrow a gap in r²SCAN with a U was typically a quarter of HSE06's. So it may be several times too narrow, though the only one that we could set against measurement was too wide."]}}